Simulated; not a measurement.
{"formula": "ScCo6P4", "space_group": "P-6m2", "property": "plasma frequency and Fermi velocity", "method": {"name": "r²SCAN", "program": "The DFT code and BoltzTraP2 26.3.1", "known_error": "In our tests on 28 metals, its plasma frequencies missed the measured ones by 13% in the median and were mostly too high, most of all in the magnets Fe and FeSn, at 1.7 and 2.6 times the measured."}, "notes": ["BoltzTraP2 interpolated the bands from 440 irreducible k-points. The sums over the Fermi surface are at 300 K, without spin–orbit coupling. The plasma frequency is Drude's, unscreened. All electrons are taken to have one mean free path λ, which isn't calculated. Correlations that make electrons heavier are left out.", "These are the figures of the magnetic order that is given, and can change much with that order.", "The remaining notes are on the crystal's structure and ground state.", "r²SCAN puts the magnetic metals Cr, Fe and Co too low in energy beside many of their compounds, so one that has been made can seem unstable, most of all where that element is among its competing phases.", "r²SCAN can give a metal moments that are too large, or that the real one lacks, and can choose the wrong order."], "caution": "Some of these results are doubtful; see the notes after them.", "values": {"plasma_frequency_eV": 0.39, "rms_fermi_velocity_1e5_m_per_s": 1.35, "resistivity_times_mean_free_path_1e-16_ohm_m2": 460, "lowest_plasma_frequency_eV": 0.31, "highest_plasma_frequency_eV": 0.43, "resistivity_times_mean_free_path_along_best_axis_1e-16_ohm_m2": 380, "resistivity_times_mean_free_path_along_worst_axis_1e-16_ohm_m2": 795}, "structure": {"cell": {"a": 6.461, "c": 3.435}, "sites": [["Sc", "1a", 0, 0, 0], ["Co", "3j", 0.534, 0.466, 0], ["Co", "3k", 0.2003, 0.7997, 0.5], ["P", "1c", "1/3", "2/3", 0], ["P", "3k", 0.8135, 0.1865, 0.5]], "relaxed_in": "r²SCAN", "starting_structure": "a calculated one, made by putting other elements into a structure from the Materials Project or the Crystallography Open Database and relaxing it with the learned potential PET-OMat"}, "ground_state": {"method": "r²SCAN", "program": "dft", "energy_above_hull_meV_per_atom": 22, "magnetic_order": "antiferromagnetic"}, "notes_on_the_results": {"notes": ["The plasma frequency is 0.43 eV in the ab plane and 0.31 along c, with a root mean square of 0.39. On their own k-mesh, these sums have 0.037 states per eV and atom at the Fermi level.", "The resistivity times λ is 380 × 10⁻¹⁶ Ω m² in the ab plane and 795 along c, with a harmonic mean of 460.", "In this method it has few carriers, whose number rests on a slight overlap of the bands, so these figures are only rough.", "The remaining notes are on the crystal's structure and ground state.", "The ground state's bands, in r²SCAN, touch or overlap only slightly, and that functional can close a real gap."]}, "run_times": {"this_property": ["r²SCAN single point with band energies, 8 runs (22 atoms, 448 k-points, spin-polarised): from 36 s (bands at 32 k-points) to 2.5 min (bands at 320 k-points) on 16 vCPUs (AMD EPYC), summing to 13 min.", "BoltzTraP2, band interpolation and Boltzmann transport, 4 runs (22 atoms): from 3 s (14 bands, 32 irreducible k-points) to 8 s (18 bands, 192 irreducible k-points) on 4 vCPUs (AMD EPYC), summing to 21 s.", "Together these used 3.4 vCPU-hours."]}}